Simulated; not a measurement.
{"formula": "La3Co4Ga4", "space_group": "I-43m", "property": "magnetic ground state among collinear orders", "method": {"name": "r²SCAN", "program": "dft", "known_error": "On metals of V to Ni other than oxides and halides in our tests, it told rightly whether a magnet has a net moment or is an antiferromagnet in 82 of 96, made strong magnets' net moments 14% too large on average, and gave moments to 13 of 22 that have no magnetic order. Its competing phases and elements may have used any of our builds. Put on one zero, their energies agreed within 0.13 meV per atom in nine of ten, but about one magnetic run in fifty ended in another state."}, "notes": ["The moments are spins alone, and a site's is that within a sphere whose radius is about 0.4 of its atom's shortest bond.", "r²SCAN puts the magnetic metals Cr, Fe and Co too low in energy beside many of their compounds, so one that has been made can seem unstable, most of all where that element is among its competing phases.", "Plain r²SCAN's moments in the antiferromagnetic metals that we tested were about right where the measured ones are large, but 1 to 2 μB too high where those are about 2 μB or less. Plain r²SCAN also gives moments, small or large, to many metals that have no magnetic order."], "caution": "Some of these results are doubtful; see the notes after them.", "values": {"magnetic_order": "antiferromagnetic", "kind_of_order_is_decided_in_this_method": true, "net_moment_μB_per_formula_unit": 0.0, "site_moments_μB": {"Co": [1.28, -1.28, 1.23, -1.23]}, "list_of_orders": [{"order": "the ground state's order (spins opposed in 2/3 of the Co–Co pairs at 2.46 Å, half at 4.64 Å and 2/3 at 5.94 Å)", "energy_meV_per_magnetic_atom": -26}, {"order": "spins opposed in 2/3 of the Co–Co pairs at 2.46 Å, 2/3 at 4.64 Å and 2/3 at 5.94 Å", "energy_meV_per_magnetic_atom": -24}, {"order": "spins opposed in 2/3 of the Co–Co pairs at 2.46 Å, half at 4.64 Å and 1/3 at 5.94 Å (1.0 μB on Co)", "energy_meV_per_magnetic_atom": -21}, {"order": "spins opposed in 2/3 of the Co–Co pairs at 2.46 Å, 1/3 at 4.64 Å and 2/3 at 5.94 Å (0.9 μB on Co)", "energy_meV_per_magnetic_atom": -15.7}, {"order": "no moments", "energy_meV_per_magnetic_atom": 0}]}, "structure": {"cell": {"a": 7.493}, "sites": [["La", "6b", 0, 0.5, 0.5], ["Co", "8c", 0.118, 0.118, 0.118], ["Ga", "8c", 0.3015, 0.3015, 0.3015]], "relaxed_in": "r²SCAN", "starting_structure": "a calculated one from the Alexandria database"}, "ground_state": {"method": "r²SCAN", "program": "dft", "energy_above_hull_meV_per_atom": 81}, "notes_on_the_results": {"notes": ["By their coarse meshes of k-points, the list's energies can be several meV off.", "Spins are opposed in 2/3 of the Co–Co pairs at 2.50 Å. The spins form alternating (110) layers, 1.2 to 2.8 Å apart.", "This is the lowest state found from nine collinear starts. The list's distances and energies, per Co, are from rougher runs with fewer k-points, on the structure relaxed from parallel spins. With the two compared states relaxed and with the full k-points, this state lies 51 meV per Co below the state without moments. The list leaves out further states, from −10.6 up.", "In its magnetic order, a distortion strains the crystal by up to 1.5% and shifts atoms by up to 0.06 Å, which is averaged out in the structure that is given."]}}